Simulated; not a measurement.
{"formula": "Ba2BiGaO6", "space_group": "Fm-3m", "property": "band gap", "method": {"name": "HSE06, without phonons or spin–orbit coupling, but for the values that name the coupling", "program": "dft", "known_error": "In our tests on 31 oxides and halides of Zn, Cd, Ga, In, Ge, Sn or Sb, HSE06's gap was nearly always narrower than the measured one, by 0.55 eV on average."}, "notes": ["The change that spin–orbit coupling makes to the gap is from HSE06 made self-consistent with it."], "caution": "The crystal's structure or ground state is in some doubt; see the notes after the results.", "values": {"band_gap_eV": 0.31, "gap_type": "direct", "valence_top_at": "Γ", "conduction_bottom_at": "Γ", "least_direct_gap_eV": 0.31, "band_gap_with_spin_orbit_eV": 0.35, "least_direct_gap_with_spin_orbit_eV": 0.35}, "structure": {"cell": {"a": 8.225}, "sites": [["Ba", "8c", 0.25, 0.25, 0.25], ["Bi", "4a", 0, 0, 0], ["Ga", "4b", 0.5, 0.5, 0.5], ["O", "24e", 0.2562, 0, 0]], "relaxed_in": "r²SCAN", "starting_structure": "a calculated one from the Alexandria database"}, "ground_state": {"method": "r²SCAN", "program": "dft", "energy_above_hull_meV_per_atom": 5, "band_gap_eV": 0.0, "band_gap_with_spin_orbit_eV": 0.0, "magnetic_order": "none"}, "notes_on_the_results": {"notes": ["The remaining notes are on the crystal's structure and ground state.", "The ground state's bands, in r²SCAN, touch or overlap only slightly, and that functional can close a real gap."]}, "run_times": {"this_property": ["HSE06 single point with band energies, 2 runs (10 atoms, 5×5×5 k-mesh): 14 s (bands at 5 k-points) and 14 s (bands at 2 k-points) on 16 vCPUs (AMD EPYC).", "HSE06+SOC single point with band energies, 2 runs (10 atoms, 5×5×5 k-mesh): 68 s (bands at 1 k-point) and 1.8 min (bands at 2 k-points) on 16 vCPUs (AMD EPYC).", "Together these used 55 vCPU-minutes."]}}